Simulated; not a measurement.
{"title": "A matched pair for the selective deposition of Ru: RuO₄, with Si(nPr)Cl₃ as the inhibitor, on TiN(100) and on Si₃N₄", "precursor": "RuO₄ [ruthenium tetroxide]", "inhibitor": "Si(nPr)Cl₃ [trichloro(propyl)silane]", "co-reactant": "H₂ [hydrogen]", "series": ["Selective deposition: RuO₄ [ruthenium tetroxide], after each inhibitor, on two surfaces. The first is bare TiN(100), and the second is amorphous Si₃N₄ with 4.3 NH₂ and 4.3 NH per nm²"], "method": "Plane-wave PAW DFT, on periodic slabs. Learned potentials quenched any glass and proposed the poses and paths, and r²SCAN+rVV10 refined the lowest, so it gives the structures, bond lengths and charges. The other functionals' energies are single points on those structures, with hybrids only where the slab has a gap. A lower pose or path may exist, and only a few sorts of first reaction were searched. On a layer those were up to three sorts at what is left of the surface, and one attack on the inhibitor.", "known_errors": "Such calculations failed our test of whether they predict a measured selectivity. A kinetic rule, which we fixed beforehand, turned their energies into a call of growth on one surface, on the other, or with no selectivity. It was right for 22 of 50 published cases (44%), where always saying “no selectivity” is right for 25. Of the 25 selective cases it got 6 and had 3 backwards, and it called 9 of the other 25 selective. Where all the functionals agreed it was right for 19 of 38. On 24 further cases it got 11, as does that same guess. This tests the slabs, the energies and that rule together, and says nothing of any one energy's accuracy. The simpler comparisons of rates that are given here weren't tested themselves, and neither they nor the methods' agreement should be read as a forecast of whether or where a film grows. Each surface is one small, ideal patch, which is taken to stay as it is. A rate is that of the most reactive site that was found, however scarce, so a face with few such sites can seem as reactive as one with many. Steps, grain boundaries, dirt, later reactions, the precursor's decomposition in the gas and the growth of nuclei are left out, so a ratio of first steps' rates isn't a film's selectivity. This method's transition states missed our check against measurements: r²SCAN+rVV10 put 18 of 19, mostly of small molecules on silicon and metals, lower against the gas than experiments do, and was off by 0.38 eV on average (76% of their mean size, or 3.7 decades in a rate at 250 °C), and rev-vdW-DF2 by 0.30 eV (59%). A second check judged r²SCAN+rVV10's mean errors by pass marks that we fixed beforehand. Its measurements are mostly of small molecules, and its desorptions mostly of weakly bound ones, near 200 K. The 55 free-energy barriers to desorption from metals were 22% off, mostly too high, which passes, but is no better than guessing one value for all (rev-vdW-DF2 was 30% off, mostly too low, and misses). Without Au and Ag r²SCAN+rVV10's error is 32%, which would miss. The 31 on bare oxides and graphite were 18% off, which passes (rev-vdW-DF2 was 29% off, and misses). The 20 prefactors of desorption were 1.5 decades off, mostly too high, which only just passes, but is no better than guessing one value for all. The 16 free-energy barriers to a first reaction on metals were 26% off, mostly too low, which misses (rev-vdW-DF2 was 26% off, mostly too low, and misses). The 14 free-energy barriers to a layer's decomposition on metals were 51% off, mostly too high, which misses, and is no better than guessing one value for all (rev-vdW-DF2 was 50% off, and misses). The worst was four times too high, in a perfect layer that left its fragments no free site, and 3 more layers gave no value. The 10 chances that a precursor reacts at a collision were 4.2 decades off, too high in 8, which misses, and is no better than guessing one value for all (rev-vdW-DF2 was 4.0 decades off, too high in 8, and misses). About half of those references are our estimates from the dose that saturates a face, whereas the calculation is for its best site. The 12 chances that H₂ or CH₄ reacts at a collision with a metal were 1.6 decades off, too high in 12, which passes (rev-vdW-DF2 was 1.0 decades off, too high in 10, and passes). The 43 full layers' densities were 27% off, which misses. On metals the outcome was right for 42 of 43 molecules that react on heating, and 18 of 27 that leave whole, which misses. Another 5 of its slowest cases hadn't ended. No rate was checked for a precursor of Mo, Ru or Hf, on a native oxide, or for any precursor on a layer. The Si₃N₄ slab isn't in its lowest form. The values here count from the slab as it was prepared, unless they say otherwise.", "definitions": "Energies are electronic ones, in eV, with no zero-point term. A binding energy, a top and a reaction energy count from the surface and the molecule apart, and are negative where they lie lower. A reaction's top is its highest saddle, or what stands in for one, and its products may lie higher still. Its barrier is that top above the whole molecule's bound state, as it's given. No barrier was searched between that state and the gas or a path's start, so the desorption barrier is taken as the binding's size. A reaction's values are those of the site where its path was followed, and its product may lie lower at another. A table of the fastest reaction's rates takes each method's own fastest at each temperature. But on a layer each reaction's way in from the gas was followed too, and gives the top where it's the harder step. A layer's loss counts from the intact layer, with any co-reactant apart. It's that of one of the better-held molecules, so a weaker one may go sooner, and the last ones later. A method that has no value for it is given r²SCAN+rVV10's in the fates. Those and the uptakes are a freshly dosed layer's, before any co-reactant. A star marks what is bound to the surface, and ·H a molecule or ligand that has taken up a hydrogen.", "rates": {"about": "Rates are by transition-state theory, from each named method's energies on r²SCAN+rVV10's structures, with a value for each temperature. The spread is the range of the methods' logarithms. rev-vdW-DF2 and optB88-vdW are close kin, so their agreement shows little. Gases are ideal, with their translation, rigid rotation, symmetry number and spin. Calculated vibrations are r²SCAN+rVV10's harmonic ones, of the whole molecule and of the surface's light atoms that it engages. A small imaginary one counts as real, and any under 50 cm⁻¹ is raised to that. Vibrations from the clean face are r²SCAN+rVV10's harmonic ones for the same sort of state without the inhibitor, so they leave out any entropy that crowding takes. Estimated vibrations come from a rule of ours, which turns a gas's rigid motions into soft vibrations and is fitted to calculated ones, so their prefactors are only typical ones. On 919 calculated states, most of them outside that fit, it misses the free energy's thermal part by 12% on average (about 13-fold in a rate at 280 °C), and by far more with bulky ligands, so it's shifted to match a like calculated state where there is one. Every site is taken to cover 0.2 nm², to match the calculated one, to ignore its neighbours and to trap each molecule that strikes it while it's empty. Desorption follows from that by detailed balance. “At once” marks a constant over kT/h, about 10¹³ s⁻¹, where this theory fails and no spread is given. A reaction's rate is how fast an unreacted site is converted for good, if that were its only reaction. A product can fall back until its by-product leaves, or until a further step uses it up, which is assumed to take a second. Only the time that a site spends unreacted is counted, so a rate can exceed that step's. A layer's group that leaves as a molecule counts as lost only once it's in the gas. The rate includes the wait for a molecule, so it can't exceed the collisions, and methods that all reach that limit may still differ on the barrier. Tunnelling, other conformers and a weakly bound molecule's free gliding are left out, so the spread isn't the whole error. These are single steps on an ideal face, and not rates of growth.", "celsius": [150, 250, 350], "pressures_Pa": {"precursor": 10, "inhibitor": 100, "co-reactant": 100}}, "surfaces": {"TiN(100)": {"is": "bare TiN(100)", "work_function_eV": {"r²SCAN+rVV10": 2.79}}, "Si₃N₄": {"is": "amorphous Si₃N₄ with 4.3 NH₂ and 4.3 NH per nm²", "note": "This is one patch of 1.2 nm² of one glass, whose sites differ from each other and from other patches'. Its top has tetrahedra that share an edge, which may be unusually reactive.", "slab's_band_edges_from_the_vacuum_eV": {"r²SCAN+rVV10": {"highest_filled": -4.53, "lowest_empty": -0.76}, "HSE06-D3(BJ)": {"highest_filled": -5.15, "lowest_empty": -0.75}}}}, "precursor_on_the_clean_surfaces": {"TiN(100)": {"cell": "1.16 nm², 104 atoms before the gas, 3×3 k-points and 540 eV", "doubts": ["Some of these results are doubtful; see the notes after them."], "whole_molecule": {"held_by": "4 bonds between its O and the face's Ti and 1 bond between its Ru and the face's N", "shortest_distances_Å": {"its O to the face's Ti": 1.73, "its Ru to the face's N": 1.98}, "its_most_stretched_bond": "Ru–O, by 22%", "bader_charge_of_the_bound_molecule_e": -2.63, "binding_energy_eV": {"r²SCAN+rVV10": -8.75, "rev-vdW-DF2": -7.29, "optB88-vdW": -7.72, "spread": "1.46 eV (17%)"}, "vibrations": "calculated", "desorption": {"log10_rate_constant_per_second": {"r²SCAN+rVV10": [-85.8, -66.1, -52.7], "rev-vdW-DF2": [-68.4, -51.9, -40.8], "optB88-vdW": [-73.5, -56.1, -44.3], "spread": [17.4, 14.2, 11.9]}}}, "fastest_reaction_by_r²SCAN+rVV10_at_250_C": {"equation": "RuO₄ → RuO₂* + O* + O*, in which further bonds part too", "doubts": ["Some of these results are doubtful; see the notes after them."], "sort": "scission of its Ru–O bond", "lengths_at_its_top_Å": {"Ru–O, parting": 2.93}, "bader_charge_of_the_gas's_atoms_at_its_end_e": -3.13, "reaction_energy_eV": {"r²SCAN+rVV10": -7.85, "rev-vdW-DF2": -6.43, "optB88-vdW": -6.95, "spread": "1.42 eV (18%)"}, "vibrations": "calculated", "notes_on_the_results": {"doubts": ["By r²SCAN+rVV10 at 250 °C its product mostly falls back, so its rate rests on the assumed further step, and would be higher if that is quicker.", "One of its bonds parts where no saddle was located, so its saddle is that of another stage.", "Bonds other than its own changed too, and the energies include that."]}}, "notes_on_the_results": {"doubts": ["The bound molecule has a bond far longer than in the gas (Ru–O, by 22%), so it's only loosely called whole."]}}, "Si₃N₄": {"cell": "1.16 nm², 105 atoms before the gas, 1×1 k-points and 540 eV", "doubts": ["Some of these results are doubtful; see the notes after them."], "whole_molecule": {"held_by": "2 bonds between its O and the face's Si and 2 bonds between its Ru and the face's N", "shortest_distances_Å": {"its O to the face's Si": 1.71, "its Ru to the face's N": 2.25}, "its_most_stretched_bond": "Ru–O, by 12%", "bader_charge_of_the_bound_molecule_e": -1.37, "binding_energy_eV": {"r²SCAN+rVV10": -1.02, "rev-vdW-DF2": -0.7, "optB88-vdW": -0.89, "HSE06-D3(BJ)": -0.78, "spread": "0.32 eV (31%)"}, "vibrations": "calculated", "desorption": {"log10_rate_constant_per_second": {"r²SCAN+rVV10": [6.9, 9.0, 10.4], "rev-vdW-DF2": [10.8, 12.2, 13.1], "optB88-vdW": [8.5, 10.3, 11.5], "HSE06-D3(BJ)": [9.8, 11.4, 12.4], "spread": [3.9, 3.2, 2.7]}}}, "fastest_reaction_by_r²SCAN+rVV10_at_250_C": {"equation": "RuO₄ → RuO₄*, with new covalent bonds", "doubts": ["Some of these results are doubtful; see the notes after them."], "sort": "a reaction in which the face's Si–N bond parts", "lengths_at_its_top_Å": {"Si–N, parting": 2.58, "O–N, forming": 2.94, "O–Si, forming": 3.66}, "bader_charge_of_the_gas's_atoms_at_its_end_e": -1.26, "reaction_energy_eV": {"r²SCAN+rVV10": -1.44, "rev-vdW-DF2": -0.91, "optB88-vdW": -1.12, "HSE06-D3(BJ)": -1.99, "spread": "1.08 eV (75%)"}, "vibrations": "calculated and estimated", "notes_on_the_results": {"doubts": ["Its top has no imaginary vibration among the atoms that were moved, so it's very flat, or needs more of the face to move.", "Its reaction energy is that of a lower form of the product, to which no way was calculated."]}}, "other_reactions": [{"equation": "N–H* + RuO₄ → N–RuO₃(OH)*", "doubts": ["Some of these results are doubtful; see the notes after them."], "r²SCAN+rVV10": {"reaction_energy_eV": -0.33}, "notes_on_the_results": {"doubts": ["At 250 °C its product mostly falls back.", "The total spin changes on its way, and that crossing wasn't calculated.", "A path with a saddle 0.94 eV lower was passed over, for its poorer product or its other stages."]}}], "notes_on_the_results": {"doubts": ["In r²SCAN+rVV10 both the bound molecule and the face have gained spin, so an electron has probably moved between them, and the binding includes that.", "D3's coefficients for Ru switch near these structures, by a step of about 0.11 eV for each such atom, so HSE06-D3(BJ)'s values are less sure.", "The program warned of the electronic state or energy of the bound molecule (changed order)."]}}}, "inhibitor_on_the_clean_surfaces": {"TiN(100)": {"cell": "1.16 nm², 104 atoms before the gas, 3×3 k-points and 510 eV", "whole_molecule": {"held_by": "1 bond between its Si and the face's N and 3 bonds between its Cl and the face's Ti", "shortest_distances_Å": {"its Si to the face's N": 1.72, "its Cl to the face's Ti": 2.5}, "its_most_stretched_bond": "Si–Cl, by 17%", "bader_charge_of_the_bound_molecule_e": -0.04, "binding_energy_eV": {"r²SCAN+rVV10": -1.91, "rev-vdW-DF2": -1.63, "optB88-vdW": -1.82, "spread": "0.28 eV (15%)"}, "vibrations": "calculated", "desorption": {"log10_prefactor_per_second_at_250_C": 18.7, "log10_rate_constant_per_second": {"r²SCAN+rVV10": [-2.8, 1.3, 4.1], "rev-vdW-DF2": [0.6, 4.1, 6.4], "optB88-vdW": [-1.7, 2.2, 4.9], "spread": [3.4, 2.8, 2.3]}}}, "fastest_reaction_by_r²SCAN+rVV10_at_250_C": {"equation": "Si(nPr)Cl₃ → Si(nPr)Cl₂* + Cl*", "doubts": ["Some of these results are doubtful; see the notes after them."], "sort": "scission of its Si–Cl bond", "lengths_at_its_top_Å": {"Si–Cl, parting": 3.44}, "bader_charge_of_the_gas's_atoms_at_its_end_e": -0.01, "reaction_energy_eV": {"r²SCAN+rVV10": -2.1, "rev-vdW-DF2": -1.76, "optB88-vdW": -1.99, "spread": "0.34 eV (16%)"}, "vibrations": "calculated", "log10_prefactor_per_second_at_250_C": 13.0, "notes_on_the_results": {"doubts": ["By r²SCAN+rVV10 at 250 °C its product mostly falls back, so its rate rests on the assumed further step, and would be higher if that is quicker."]}}, "other_reactions": [{"equation": "Si(nPr)Cl₃ → SiC₃H₇Cl₂* + Cl*", "r²SCAN+rVV10": {"reaction_energy_eV": -2.6}}]}, "Si₃N₄": {"cell": "1.16 nm², 105 atoms before the gas, 1×1 k-points and 510 eV", "whole_molecule": {"held_by": "no bond or hydrogen bond, going by distances", "shortest_distances_Å": {"its Cl to the face's H": 2.68}, "bader_charge_of_the_bound_molecule_e": -0.02, "binding_energy_eV": {"r²SCAN+rVV10": -0.68, "rev-vdW-DF2": -0.61, "optB88-vdW": -0.82, "HSE06-D3(BJ)": -0.84, "ωB97M-V": -0.75, "spread": "0.23 eV (34%)"}, "vibrations": "calculated", "desorption": {"log10_prefactor_per_second_at_250_C": 17.5, "log10_rate_constant_per_second": {"r²SCAN+rVV10": [10.6, 12.0, 12.8], "rev-vdW-DF2": [11.5, 12.6, "at once"], "optB88-vdW": [8.9, 10.6, 11.7], "HSE06-D3(BJ)": [8.8, 10.4, 11.6], "ωB97M-V": [9.8, 11.2, 12.2], "spread": [2.7, 2.2, null]}}}, "fastest_reaction_by_r²SCAN+rVV10_at_250_C": {"equation": "N–H* + Si(nPr)Cl₃ → N–Si(nPr)Cl₂* + HCl", "sort": "exchange of its Cl with the face's N–H", "lengths_at_its_top_Å": {"N–H, parting": 1.02, "Si–Cl, parting": 2.15, "Si–N, forming": 2.12}, "vibrations": "calculated", "log10_prefactor_per_second_at_250_C": 10.5}}}, "inhibitor_layers": {"TiN(100)": {"form": "a layer of SiC₃H₇Cl₂ and Cl from Si(nPr)Cl₃, held by Si–Ti and Cl–Ti bonds (Si(nPr)Cl₃ → SiC₃H₇Cl₂* + Cl*)", "doubts": ["Some of these results are doubtful; see the notes after them."], "molecules_in_the_cell": 3, "molecules_per_nm2": 1.7, "height_Å": 5.8, "bonds_to_the_face_of_its_largest_fragment": {"Si–Ti": {"for_each_molecule": 1.0, "mean_Å": 2.62}, "Cl–Ti": {"for_each_molecule": 2.0, "mean_Å": 2.66}}, "share_of_the_face_hidden_from_above": 0.79, "widest_opening_from_above_Å": 3.3, "widest_opening_with_one_missing_Å": 5.7, "energy_of_adding_the_first_eV": {"r²SCAN+rVV10": -2.56, "rev-vdW-DF2": -2.19, "optB88-vdW": -2.46, "spread": "0.37 eV (14%)"}, "loss_by_H₂": {"equation": "C₃H₇Cl₂Si* + H₂ → C₃H₈Cl₂Si + H*", "doubts": ["Some of these results are doubtful; see the notes after them."], "note": "In r²SCAN+rVV10 its top is crossed far faster than this, and the rate is set by the escape of what leaves.", "reaction_energy_with_the_by_product_adsorbed_eV": {"r²SCAN+rVV10": 0.46, "rev-vdW-DF2": 0.63, "optB88-vdW": 0.58, "spread": "0.17 eV (37%)"}, "reaction_energy_with_the_by_product_in_the_gas_eV": {"r²SCAN+rVV10": 1.97, "rev-vdW-DF2": 1.98, "optB88-vdW": 2.15, "spread": "0.18 eV (9%)"}, "vibrations": "calculated", "log10_rate_per_molecule_per_second": {"r²SCAN+rVV10": [-14.2, -9.8, -6.9], "rev-vdW-DF2": [-14.3, -9.9, -6.9], "optB88-vdW": [-16.2, -11.5, -8.3], "spread": [2.0, 1.7, 1.4]}, "notes_on_the_results": {"doubts": ["The layer is crowded, in that its weakest molecule gains 0.3 eV less than a lone one in r²SCAN+rVV10. Any one molecule's loss can relieve that, so a fast loss may only thin the layer."]}}, "notes_on_the_results": {"doubts": ["The program warned of the cell with 1 molecule (density in vacuum).", "The program warned of the cell with 2 molecules (density in vacuum).", "The program warned of the cell with 3 molecules (density in vacuum).", "The program warned of the cell with 4 molecules (density in vacuum).", "The program warned of the layer with a hole (density in vacuum)."]}}, "Si₃N₄": {"form": "a layer of SiC₃H₇Cl₂ from Si(nPr)Cl₃, held by Si–N bonds, in place of some of the face's H (Si(nPr)Cl₃ + H* → SiC₃H₇Cl₂* + HCl)", "doubts": ["Some of these results are doubtful; see the notes after them."], "molecules_in_the_cell": 3, "molecules_per_nm2": 2.6, "height_Å": 5.2, "bonds_to_the_face": {"Si–N": {"for_each_molecule": 1.0, "mean_Å": 1.69}}, "share_of_the_face_hidden_from_above": 0.86, "widest_opening_from_above_Å": 2.5, "widest_opening_with_one_missing_Å": 4.0, "face's_protons_left_in_the_cell": {"N–H": 12}, "energy_of_adding_the_first_eV": {"r²SCAN+rVV10": -0.54, "rev-vdW-DF2": -0.52, "optB88-vdW": -0.7, "HSE06-D3(BJ)": -0.77, "ωB97M-V": -0.68, "spread": "0.25 eV (46%)"}, "loss_by_heat": {"equation": "C₃H₈Cl₂NSi* + H* → C₃H₉Cl₂NSi", "doubts": ["Some of these results are doubtful; see the notes after them."], "reaction_energy_with_the_by_product_in_the_gas_eV": {"r²SCAN+rVV10": 3.14, "rev-vdW-DF2": 2.82, "optB88-vdW": 3.2, "HSE06-D3(BJ)": 3.37, "ωB97M-V": 3.46, "spread": "0.64 eV (20%)"}, "vibrations": "calculated", "log10_rate_per_molecule_per_second": {"r²SCAN+rVV10": [-19.3, -13.1, -8.8], "rev-vdW-DF2": [-17.2, -11.4, -7.4], "optB88-vdW": [-18.3, -12.2, -8.0], "HSE06-D3(BJ)": [-19.6, -13.0, -8.7], "ωB97M-V": [-20.8, -14.1, -9.6], "spread": [3.6, 2.7, 2.2]}, "notes_on_the_results": {"doubts": ["The layer is crowded, in that its weakest molecule gains 0.6 eV less than a lone one in r²SCAN+rVV10. Any one molecule's loss can relieve that, so a fast loss may only thin the layer."]}}, "loss_by_H₂": {"equation": "C₃H₇Cl₂Si* + H₂ → C₃H₈Cl₂Si + H*", "doubts": ["Some of these results are doubtful; see the notes after them."], "reaction_energy_with_the_by_product_in_the_gas_eV": {"r²SCAN+rVV10": 1.14, "rev-vdW-DF2": 1.07, "optB88-vdW": 1.37, "HSE06-D3(BJ)": 1.24, "ωB97M-V": 1.33, "spread": "0.30 eV (26%)"}, "vibrations": "calculated", "log10_rate_per_molecule_per_second": {"r²SCAN+rVV10": [-20.7, -16.1, -13.0], "rev-vdW-DF2": [-20.4, -15.8, -12.8], "optB88-vdW": [-21.3, -16.5, -13.3], "HSE06-D3(BJ)": [-20.5, -15.9, -12.8], "ωB97M-V": [-22.7, -17.7, -14.3], "spread": [2.3, 1.9, 1.5]}, "notes_on_the_results": {"doubts": ["A stretch of its way has no located saddle, and a higher one may lie there.", "The layer is crowded, in that its weakest molecule gains 0.6 eV less than a lone one in r²SCAN+rVV10. Any one molecule's loss can relieve that, so a fast loss may only thin the layer."]}}, "notes_on_the_results": {"doubts": ["Its first molecule's energy is -0.54 eV in r²SCAN+rVV10, where the separate calculation of its reactions on the clean face gave -0.04, at another site or in another pose or cell."]}}}, "precursor_on_a_full_layer": {"TiN(100)": {"note": "These take the layer as given, though r²SCAN+rVV10 doesn't show it to stay at 150 °C.", "not_searched": ["No further reaction was searched, since in the learned potential the precursor reacts freely with the face itself."], "whole_molecule": {"held_by": "bonding of its O to the face's Ti and bonding of its Ru to an inhibitor's Cl", "shortest_distances_Å": {"its O to the face's Ti": 1.73}, "height_of_its_Ru_above_the_undisturbed_layer's_highest_heavy_atom_Å": -2.1, "bader_charge_of_the_bound_molecule_e": -1.63, "binding_energy_eV": {"r²SCAN+rVV10": -6.27, "rev-vdW-DF2": -5.08, "optB88-vdW": -5.48, "spread": "1.19 eV (19%)"}, "vibrations": "estimated", "desorption": {"log10_prefactor_per_second_at_250_C": 17.8, "log10_rate_constant_per_second": {"r²SCAN+rVV10": [-56.6, -42.4, -32.8], "rev-vdW-DF2": [-42.5, -30.9, -23.1], "optB88-vdW": [-47.2, -34.7, -26.3], "spread": [14.1, 11.5, 9.7]}}}, "fastest_reaction_by_r²SCAN+rVV10_at_250_C": {"equation": "RuO₄ → RuO₃* + O*", "doubts": ["Some of these results are doubtful; see the notes after them."], "sort": "scission of its Ru–O bond", "lengths_at_its_top_Å": {"Ru–O, parting": 2.78}, "vibrations": "from the clean face and estimated", "log10_prefactor_per_second_at_250_C": 13.2, "notes_on_the_results": {"doubts": ["By r²SCAN+rVV10 at 250 °C its product mostly falls back, so its rate rests on the assumed further step, and would be higher if that is quicker."]}}}, "Si₃N₄": {"cell": "1.16 nm², with 141 atoms in the slab and its layer, 1×1 k-points and a cutoff of 540 eV", "not_searched": ["The clean face's reaction N–H* + RuO₄ → N–RuO₃(OH)* wasn't searched here."], "whole_molecule": {"held_by": "no bond or hydrogen bond, going by distances", "shortest_distances_Å": {"its O to the face's H": 2.33}, "height_of_its_Ru_above_the_undisturbed_layer's_highest_heavy_atom_Å": -0.5, "bader_charge_of_the_bound_molecule_e": -0.16, "binding_energy_eV": {"r²SCAN+rVV10": -0.45, "rev-vdW-DF2": -0.36, "optB88-vdW": -0.53, "HSE06-D3(BJ)": -0.4, "spread": "0.17 eV (38%)"}, "vibrations": "estimated", "desorption": {"log10_prefactor_per_second_at_250_C": 15.4, "log10_rate_constant_per_second": {"r²SCAN+rVV10": [11.3, 12.1, 12.7], "rev-vdW-DF2": [12.5, "at once", "at once"], "optB88-vdW": [10.4, 11.4, 12.0], "HSE06-D3(BJ)": [12.0, 12.6, 13.1], "spread": [2.1, null, null]}}}, "fastest_reaction_by_r²SCAN+rVV10_at_250_C": {"equation": "[C₃H₆Cl₂Si]H* + RuO₄ → [C₃H₆Cl₂Si]ORuO₂(OH)*, where the inhibitor's group is in square brackets", "sort": "an attack at a C–H bond of the inhibitor's, whose carbon is bonded to C and Si", "lengths_at_its_top_Å": {"C–H, parting": 1.5, "H–O, forming": 1.1, "C–O, forming": 2.5}, "vibrations": "calculated and estimated", "log10_prefactor_per_second_at_250_C": 12.2}}}, "precursor_on_a_layer_with_one_molecule_missing": {"TiN(100)": {"note": "These take the layer as given, though r²SCAN+rVV10 doesn't show it to stay at 150 °C.", "not_searched": ["No further reaction was searched, since in the learned potential the precursor reacts freely with the face itself.", "The products of scission of its Ru–O bond didn't keep their bonds as DFT relaxed them."], "whole_molecule": "No adsorbed state in which it stays whole is given.", "fastest_reaction_by_r²SCAN+rVV10_at_250_C": {"equation": "RuO₄ → its products* (Ru–O parted)", "doubts": ["Some of these results are doubtful; see the notes after them."], "sort": "the reaction of a pose as DFT relaxed it", "reaction_energy_eV": {"r²SCAN+rVV10": -8.12, "rev-vdW-DF2": -6.72, "optB88-vdW": -7.18, "spread": "1.40 eV (17%)"}, "vibrations": "estimated", "notes_on_the_results": {"doubts": ["No barrier was found on the path to its product, so its rate is an upper limit.", "That nothing hinders its way from the gas is the learned potential's finding alone."]}}, "notes_on_the_results": {"doubts": ["No sound bound state of the whole precursor was found, but a pose reacted as DFT relaxed it."]}}, "Si₃N₄": {"cell": "1.16 nm², with 129 atoms in the slab and its layer, 1×1 k-points and a cutoff of 540 eV", "not_searched": ["The clean face's reaction N–H* + RuO₄ → N–RuO₃(OH)* wasn't searched here."], "whole_molecule": {"held_by": "hydrogen bonding of its O to the face's H", "shortest_distances_Å": {"its O to the face's H": 2.07}, "height_of_its_Ru_above_the_undisturbed_layer's_highest_heavy_atom_Å": -2.1, "bader_charge_of_the_bound_molecule_e": -0.26, "binding_energy_eV": {"r²SCAN+rVV10": -0.62, "rev-vdW-DF2": -0.41, "optB88-vdW": -0.62, "HSE06-D3(BJ)": -0.5, "spread": "0.21 eV (34%)"}, "vibrations": "estimated", "desorption": {"log10_prefactor_per_second_at_250_C": 15.4, "log10_rate_constant_per_second": {"r²SCAN+rVV10": [9.4, 10.6, 11.3], "rev-vdW-DF2": [11.9, 12.6, 13.0], "optB88-vdW": [9.4, 10.5, 11.3], "HSE06-D3(BJ)": [10.8, 11.7, 12.3], "spread": [2.5, 2.1, 1.7]}}}}}, "comparison": {"about": "These are calculated steps on ideal slabs, and no forecast of whether or where a film grows, even where the methods agree. A rule that we built on such steps called 22 of 50 published cases of selective deposition rightly (44%), where always saying “no selectivity” gets 25. What follows comes from the same states as the rates above. The precursor's uptake is how often an empty site gains it for at least a second. Where the bound molecule stays that long, every collision is assumed to count, less any that a calculated saddle before that state turns back. Otherwise it's the collisions times the chance of its likeliest reaction that leaves its central atom there. It has a range where a product can fall back or carry that atom off, or where the whole molecule, if it ignored its neighbours, would fill most sites but leaves within a second, as the further step that uses that state up takes a second or no time. Where r²SCAN+rVV10 has a by-product leave within that second, its calculated exit is the further step, and gives no range. By our own criterion the inhibitor stays where a lone molecule takes the layer's form within 100 s at 100 Pa, and then can't return to the gas within a second. A form that loses an H to a metal, or an acidic one to a bare metallic nitride's N or a metal's adsorbed O (whose hop to the metal is assumed), stays instead unless it's over 0.2 eV uphill in free energy, with that H adsorbed or gone as H₂ at 0.1 Pa, and always where we lack the H's energy. The layer is then taken to be complete, unless heat removes one of its molecules, or takes one over the top of a scission on a metal (other than a β hydrogen's), within a second, which may only thin it, and the precursor then has no rate. Nor has it where a form that wouldn't last crosses such a top, or loses one of two fragments other than H, sooner than it returns to the gas. Otherwise, where no form stays the surface is taken to be clean, though a few molecules may still break there, and where only another form does, whose layer wasn't calculated, the precursor has no rate. A layer is full by our own cut-off on what a further molecule gains, and a missing molecule's site is as it was before the inhibitor came. Further bonds, cross-links and reactions of a molecule's leftover ligands are left out, and only a few sorts of loss were searched. A form that has given off a by-product is assumed not to return, though on a hydroxylated oxide it might, by taking a neighbouring OH's proton.", "the_inhibitor's_fate": {"TiN(100)": {"note": "These leave out its decomposition, which has no calculated rate.", "r²SCAN+rVV10": ["stays in another form", "stays unless it decomposes", "stays unless it decomposes"], "rev-vdW-DF2": ["stays unless it decomposes", "stays unless it decomposes", "stays unless it decomposes"], "optB88-vdW": ["stays unless it decomposes", "stays unless it decomposes", "stays unless it decomposes"]}, "Si₃N₄": {"r²SCAN+rVV10": ["stays", "stays", "stays"], "rev-vdW-DF2": ["stays", "stays", "stays"], "optB88-vdW": ["stays", "stays", "stays"], "HSE06-D3(BJ)": ["stays", "stays", "stays"], "ωB97M-V": ["stays", "stays", "stays"]}}, "log10_of_the_precursor's_uptake_on_TiN(100)_over_that_on_Si₃N₄": {"without the inhibitor": {"r²SCAN+rVV10": ["7.5 to 10.4", "6.9 to 9.2", "6.4 to 8.4"], "rev-vdW-DF2": [9.5, 9.0, "7.8 to 10.1"], "optB88-vdW": [7.9, "6.7 to 8.4"]}}, "at_250_C": {"the inhibitor": "By r²SCAN+rVV10, on TiN(100) the inhibitor stays unless it decomposes, and on Si₃N₄ it stays. On TiN(100) one more molecule would still lower the free energy, by about 0.1 eV, so a real layer may be denser, and may block better. On TiN(100) each of its molecules keeps a reactive group on its Si, whose further reactions are left out. On TiN(100) no rate is given for the layer's loss by heat. On Si₃N₄ each of its molecules keeps a reactive group on its Si, whose further reactions are left out.", "without the inhibitor": "By r²SCAN+rVV10, on TiN(100) the precursor binds by 8.8 eV and stays, and is assumed to be taken up at every collision, which is an upper limit, as any barrier on its way in is left out. On TiN(100) its bound state already has a bond far longer than in the gas, and so is partly reacted. On Si₃N₄ the precursor is taken up by reacting (RuO₄ → RuO₄*, with new covalent bonds), at about 10^-5 s⁻¹, or at about 10^-3 s⁻¹ if the product of another path (N–H* + RuO₄ → N–RuO₃(OH)*), which can fall back, is used up at once. Its calculated uptake is at least tenfold faster on TiN(100) by all 3 methods."}}, "run_times": {"about": "Measured hours of all the calculations that this pair draws on, most of which other records share. A card is a GPU.", "programs": ["dft", "dft", "PET-MAD-S 1.6.0", "dft-python", "simple-dftd3 1.7"], "r²SCAN+rVV10": {"core_hours": 1420.59}, "rev-vdW-DF2": {"core_hours": 144.49}, "optB88-vdW": {"core_hours": 126.73}, "HSE06-D3(BJ)": {"core_hours": 40.11, "card_hours": 0.14}, "ωB97M-V": {"core_hours": 49.79, "card_hours": 0.15}, "searches, and other runs": {"core_hours": 526.98, "card_hours": 0.17}}}